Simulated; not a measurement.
{"formula": "Ba4RhO", "space_group": "Cmcm", "property": "plasma frequency and Fermi velocity", "method": {"name": "r²SCAN", "program": "The DFT code and BoltzTraP2 26.3.1", "known_error": "In our tests on 28 metals, its plasma frequencies missed the measured ones by 13% in the median and were mostly too high, most of all in the magnets Fe and FeSn, at 1.7 and 2.6 times the measured."}, "notes": ["BoltzTraP2 interpolated the bands from 200 irreducible k-points. The sums over the Fermi surface are at 300 K, without spin–orbit coupling. The plasma frequency is Drude's, unscreened. All electrons are taken to have one mean free path λ, which isn't calculated. Correlations that make electrons heavier are left out."], "caution": "The crystal's structure or ground state is in some doubt; see the notes after the results.", "values": {"plasma_frequency_eV": 1.83, "rms_fermi_velocity_1e5_m_per_s": 3.16, "resistivity_times_mean_free_path_1e-16_ohm_m2": 49.4, "lowest_plasma_frequency_eV": 0.89, "highest_plasma_frequency_eV": 2.29, "resistivity_times_mean_free_path_along_best_axis_1e-16_ohm_m2": 31.0, "resistivity_times_mean_free_path_along_worst_axis_1e-16_ohm_m2": 167}, "structure": {"cell": {"a": 10.803, "b": 7.853, "c": 10.895}, "sites": [["Ba", "8f", 0, 0.2082, 0.0696], ["Ba", "8g", 0.179, 0.6117, 0.25], ["Rh", "4c", 0, 0.9278, 0.25], ["O", "4c", 0, 0.4143, 0.25]], "relaxed_in": "r²SCAN", "starting_structure": "a calculated one from the Alexandria database"}, "ground_state": {"method": "r²SCAN", "program": "dft", "energy_above_hull_meV_per_atom": 106, "magnetic_order": "none"}, "notes_on_the_results": {"notes": ["The plasma frequency is 2.29 eV along b, 2.00 along c and 0.89 along a, with a root mean square of 1.83. On their own k-mesh, these sums have 0.49 states per eV and atom at the Fermi level.", "The resistivity times λ is 31.0 × 10⁻¹⁶ Ω m² along b, 44.4 along c and 167 along a, with a harmonic mean of 49.4.", "The remaining notes are on the crystal's structure and ground state.", "Another structure of this formula, one from Alexandria in space group P2/m, lies 37 meV per atom below the crystal."]}, "run_times": {"this_property": ["r²SCAN single point with band energies, 5 runs (12 atoms, 96 k-points): from 11 s (bands at 32 k-points) to 45 s (bands at 320 k-points) on 16 vCPUs (Intel Xeon), summing to 2.7 min.", "BoltzTraP2, band interpolation and Boltzmann transport, 3 runs (12 atoms): from 2 s (6 bands, 32 irreducible k-points) to 3 s (6 bands, 200 irreducible k-points) on 4 vCPUs (AMD EPYC), summing to 7 s.", "Together these used 43 vCPU-minutes."]}}